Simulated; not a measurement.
{"formula": "Al2SnO(BO3)2", "space_group": "R32", "property": "Seebeck coefficient against doping and temperature", "of": {"carriers": "holes"}, "method": {"name": "Boltzmann equation at a constant relaxation time, on HSE06's bands with spin–orbit coupling, as our own script fitted them to its levels and r²SCAN's", "program": "The DFT code and BoltzTraP2 26.3.1", "known_error": "In our only tests with gaps over 1 eV in r²SCAN, on three oxides and TiCoSb, whose gaps reach 2.2 eV, it fell short of all 14 measured coefficients, typically by a third. Our checks add no k-points between the lines that a note describes, so a value can occasionally be off by several times what they show, above all where many bands cross near an edge, as in a supercell."}, "notes": ["Each mass is that of one parabolic band with as many holes and the same conductivity or Seebeck coefficient.", "The values without an axis are for grains of all orientations side by side.", "While one sign of carrier conducts, the coefficient depends on how the relaxation time changes with energy, and not on its length. The second set of values has scattering in proportion to the density of states, which in doped crystals missed measurements by more, nearly always falling short, and sometimes had the wrong sign.", "Doping only moves the Fermi level in the static crystal's bands, which is crude at 10²¹ per cm³. Phonon drag and polarons are left out, and whether the crystal can be so doped or so heated isn't calculated.", "The remaining notes are on the crystal's structure and ground state.", "The gap in r²SCAN is typically 20 to 30% too narrow, by our tests."], "caution": "Some of these results are doubtful; see the notes after them.", "structure": {"cell": {"a": 4.888, "c": 24.153}, "sites": [["Al", "6c", 0, 0, 0.4305], ["Sn", "3a", 0, 0, 0], ["B", "6c", 0, 0, 0.2648], ["O", "3b", 0, 0, 0.5], ["O", "18f", 0.0306, 0.6147, 0.9335]], "relaxed_in": "r²SCAN", "starting_structure": "a calculated one from the Open Quantum Materials Database"}, "values": {"net_doping_per_cm3": [1e+18, 1e+19, 1e+20, 1e+21], "seebeck_coefficient_microvolt_per_K": {"300 K": [801, 602, 404, 203], "600 K": [827, 628, 430, 228], "900 K": [834, 636, 437, 234]}, "seebeck_coefficient_with_scattering_by_density_of_states_microvolt_per_K": {"300 K": [826, 628, 430, 239], "600 K": [902, 703, 505, 307], "900 K": [907, 708, 510, 308]}, "seebeck_coefficient_by_axis_microvolt_per_K": {"a": {"300 K": [806, 607, 409, 209], "600 K": [838, 640, 441, 240], "900 K": [846, 647, 448, 246]}, "c": {"300 K": [793, 594, 396, 193], "600 K": [806, 608, 408, 204], "900 K": [810, 612, 413, 208]}}, "conductivity_over_relaxation_time_1e18_per_ohm_m_s": {"300 K": [0.0034, 0.034, 0.34, 3.2], "600 K": [0.0025, 0.025, 0.25, 2.4], "900 K": [0.0021, 0.021, 0.21, 2.0]}, "conductivity_over_relaxation_time_by_axis_1e18_per_ohm_m_s": {"a": {"300 K": [0.0031, 0.03, 0.3, 2.9], "600 K": [0.0024, 0.024, 0.24, 2.3], "900 K": [0.0021, 0.021, 0.21, 2.0]}, "c": {"300 K": [0.0041, 0.041, 0.4, 3.8], "600 K": [0.0027, 0.027, 0.27, 2.5], "900 K": [0.002, 0.02, 0.2, 1.8]}}, "fermi_level_below_the_valence_band_top_eV": {"300 K": [-0.19, -0.13, -0.07, -0.01], "600 K": [-0.42, -0.3, -0.18, -0.06], "900 K": [-0.66, -0.48, -0.3, -0.11]}, "conductivity_mass_in_electron_masses": {"300 K": [8.3, 8.3, 8.4, 8.8], "600 K": [11, 11, 11, 12], "900 K": [14, 14, 14, 14]}, "seebeck_mass_in_electron_masses": {"300 K": [11, 11, 11, 9.8], "600 K": [6.6, 6.6, 6.6, 6.1], "900 K": [4.7, 4.7, 4.6, 4.3]}, "highest_power_factor_over_relaxation_time_1e10_W_per_m_K2_s": {"300 K": 13, "600 K": 12, "900 K": 11}, "doping_at_that_power_factor_per_cm3": {"300 K": 1e+21, "600 K": 1e+21, "900 K": 1e+21}, "seebeck_coefficient_at_that_power_factor_microvolt_per_K": {"300 K": 203, "600 K": 228, "900 K": 234}, "gap_of_these_bands_eV": 5.0}, "ground_state": {"method": "r²SCAN", "program": "dft", "energy_above_hull_meV_per_atom": 118, "magnetic_order": "none"}, "notes_on_the_results": {"notes": ["The holes are so heavy that they may hop rather than move in bands, which the calculation assumes.", "The bands are r²SCAN's, corrected by a fit to HSE06's own levels at 55 k-points. Near the edges the fit misses a point that is left out of it by about 1 meV, on average.", "The bands have a gap of 5.00 eV, against a gap of 4.20 eV in r²SCAN with spin–orbit coupling.", "Within 0.3 eV of their top, the valence bands have maxima at a point near k = (0.23, 0.24, 1.49) (2 valleys). Here k is in the reciprocal axes of the conventional cell. Valleys with a barrier of under 15 meV between them count as one. Where two bands cross, the interpolation can make the crossing look like a valley.", "The sums count the calculated bands' states within 1.2 eV of the band edges, with BoltzTraP2's limit on the Fermi function's argument (fd._FD_XMAX) set to 60. For the second set, our script finds the mean squared velocity at each energy in bins of 0.005 meV, on up to eight randomly shifted k-meshes.", "BoltzTraP2 interpolated the bands from 367 k-points that symmetry leaves distinct, and misses further points near the edges by about 1 meV. The crystal's lattice planes lie up to 8.1 Å apart, so each k-point near a band edge was put on a line of 16 across the zone, at right angles to those planes. As a check, the sums were repeated with lines of half as many, and with a Fourier series that is smoother from one line to the next, each time with other random shifts. That changes the given tables of Seebeck coefficients and conductivities by 1% or less, with a coefficient's size taken as at least 86 μV/K and at most 500.", "The highest power factor is sought among the dopings of 10¹⁷ to 10²¹ per cm³ that give the coefficient the carriers' own sign, and leave the Fermi level within 0.5 eV of the gap. At 300, 600 and 900 K it is still rising at one of those limits."]}, "run_times": {"this_property": ["r²SCAN+SOC single point with band energies, 4 runs (12 atoms, 64 k-points): from 8 s (bands at 8 k-points) to 31 s (bands at 114 k-points) on 16 vCPUs (Intel Xeon), summing to 63 s.", "Gaussian-process model of a hybrid's correction to the bands, 3 runs: 1 to 2 s each on 4 vCPUs (AMD EPYC), summing to 4 s.", "HSE06+SOC single point with band energies, 2 runs (12 atoms, 32 k-points, light settings): 3.6 min (bands at 20 k-points) and 5.2 min (bands at 27 k-points) on 16 vCPUs (Intel Xeon).", "r²SCAN+SOC single point with band energies, 2 runs (12 atoms, 64 k-points): 49 s (bands at 135 k-points) and 52 s (bands at 136 k-points) on 16 vCPUs (Intel Xeon).", "BoltzTraP2, band interpolation and Boltzmann transport, 3 runs (12 atoms, 12 bands): from 23 s (367 irreducible k-points) to 29 s (187 irreducible k-points) on 4 vCPUs (AMD EPYC), summing to 80 s.", "BoltzTraP2, band interpolation and search for valleys (12 atoms, 12 bands, 102 irreducible k-points): 2 s on 4 vCPUs (AMD EPYC).", "Together these used 3.2 vCPU-hours."]}}